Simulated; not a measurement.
{"formula": "Cs2TlMoBr6", "space_group": "Fm-3m", "property": "refractive index and optical absorption", "method": {"name": "r²SCAN+U+rVV10 by independent particles, moved to HSE06's gap, without excitons, local fields, phonons or spin–orbit coupling", "program": "dft", "known_error": "We have no test on magnets, and in our tests on 54 other crystals with direct gaps over 1.2 eV, it missed the refractive index measured below the gap by 3% on average."}, "notes": ["Spin–orbit coupling, which is left out, may change the gap and this spectrum.", "The onsets share the error of HSE06's gap. In our one test on a magnet of a 4d or 5d metal HSE06's gap was about 2 eV wider than the measured one, and in 44 magnetic insulators of 3d metals it missed by 0.7 eV on average.", "The remaining notes are on the crystal's structure and ground state.", "r²SCAN+U+rVV10 can choose the wrong magnetic order, or give one to a crystal that really has none."], "caution": "Some of these results are doubtful; see the notes after them.", "values": {"refractive_index_at_long_wavelengths": 1.99, "electronic_permittivity": 3.95, "refractive_index_at_589_nm": 2.1, "abbe_number": 11, "onset_of_direct_absorption_at_1_per_μm_eV": 3.38, "onset_above_band_gap_eV": 0.02, "onset_of_direct_absorption_at_10_per_μm_eV": 3.49, "direct_absorption_at_589_nm_per_μm": 0, "efficiency_of_an_ideal_solar_cell_0.5_μm_thick_by_direct_absorption_percent": 1.8}, "structure": {"cell": {"a": 11.384}, "sites": [["Cs", "8c", 0.25, 0.25, 0.25], ["Tl", "4a", 0, 0, 0], ["Mo", "4b", 0.5, 0.5, 0.5], ["Br", "24e", 0.2705, 0, 0]], "relaxed_in": "r²SCAN+U+rVV10 (U = 2.7 eV on Mo)", "starting_structure": "a calculated one from the Open Quantum Materials Database"}, "ground_state": {"method": "r²SCAN+U+rVV10", "program": "dft", "energy_above_hull_meV_per_atom": 27, "magnetic_order": "antiferromagnetic"}, "notes_on_the_results": {"notes": ["Every transition is moved up by 0.36 eV, which makes the least direct gap 3.38 eV, as in HSE06. The band gap in HSE06 is 3.36 eV, and without phonons nothing is absorbed between the two.", "The transition across r²SCAN+U+rVV10's least direct gap is allowed: its Kane energy 2|p|²/m is 6.10 eV, as a mean over polarisations. That is summed over the 2 transitions within about 0.03 eV of the lowest.", "The polarisations' onsets lie close together: their spread, from where one reaches 1 per μm to where all do, is 0.06 eV.", "Up to 10 eV, the mean ε₂, smoothed by 0.1 eV, has peaks of 5.2 at 3.8 eV, 2.6 at 4.8 eV, 4.9 at 5.8 eV and 3.4 at 8.6 eV.", "In a magnet one shift for all transitions is crude, and those within an ion's own shell, which colour many such crystals, are missing. Its magnetic order, with its orbitals, has less symmetry than the given structure, and so adds to any difference between polarisations. Domains, or warmth, would average that part out. With Tl, spin–orbit coupling could lower the edge by anything from almost nothing to about 1.2 eV, and no value from this spectrum is corrected for that.", "The order of its spins splits polarisations that the given structure makes alike, so the spread of the onsets is unsure, and the birefringence may owe something to that order.", "The remaining notes are on the crystal's structure and ground state.", "The gap in r²SCAN+U+rVV10 may be too narrow, but a U on Mo or W can also open a gap in a crystal that is really a metal."]}, "run_times": {"this_property": ["HSE06 single point with band energies (20 atoms, 16 k-points, bands at 2 k-points, spin-polarised): 56 s on 16 vCPUs (Intel Xeon).", "PBEsol+U single point (20 atoms, 4 k-points, spin-polarised): 6 s on 4 vCPUs (AMD EPYC).", "HSE06 single point (20 atoms, 16 k-points, spin-polarised): 55 s on 16 vCPUs (Intel Xeon).", "r²SCAN+U+rVV10 single point with independent-particle optics (20 atoms, 64 k-points, 222 bands, k·p interpolation between the k-points, spin-polarised): 57 s on 16 vCPUs (Intel Xeon).", "r²SCAN+U+rVV10 single point with independent-particle optics (20 atoms, 64 k-points, 1 k-point for the optics, 60 empty bands, spin-polarised): 35 s on 16 vCPUs (Intel Xeon).", "Together these used 55 vCPU-minutes."]}}